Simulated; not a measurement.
{"formula": "MgPt6Zn", "space_group": "P4/mmm", "property": "optical response and colour of a metal", "method": {"name": "r²SCAN", "program": "dft", "known_error": "In our tests on 21 metals, its reflectance near 633 nm missed the measured one by 4 percentage points in the median, but by 19 to 28 in copper, TiN and AuAl₂, and in an earlier test by 38 in VN."}, "notes": ["The spectrum is that of independent particles, without local fields or spin–orbit coupling. The free electrons' damping isn't calculated, but taken as 0.1 eV. The transitions between bands are smeared by 0.1 eV, and their lifetimes, which would smooth peaks and dips, are left out.", "A reflectance is a flat surface's at normal incidence, and the colour is that of its mirror reflection in daylight. They and ε are means over polarisations. The film is free-standing and has that mean ε, and the sunlight is AM1.5G. The sphere is far smaller than the wavelength, and a value for a range is a mean over photon energy. The dip is the lowest clear local minimum from 390 to 750 nm, and its place is only rough.", "The lowest plasmon is taken as the first energy at which ε₁ rises through zero with an ε₂ under 2, or under 5 if that zero is sharp."], "structure": {"cell": {"a": 3.91, "c": 7.831}, "sites": [["Mg", "1a", 0, 0, 0], ["Pt", "1c", 0.5, 0.5, 0], ["Pt", "1d", 0.5, 0.5, 0.5], ["Pt", "4i", 0, 0.5, 0.2531], ["Zn", "1b", 0, 0, 0.5]], "relaxed_in": "r²SCAN", "starting_structure": "a calculated one from the Alexandria database"}, "values": {"unscreened_plasma_energy_of_free_electrons_eV": 6.1, "least_unscreened_plasma_energy_over_polarisations_eV": 6.04, "polarisation_of_plasmon_and_onset": "none, as they are those of the mean ε", "lowest_plasmon_eV": null, "interband_onset_eV": null, "reflectance_percent": {"450 nm": 65, "550 nm": 67, "633 nm": 62, "650 nm": 63}, "permittivity_at_633_nm": {"ε1": -6.8, "ε2": 24}, "dip_in_reflectance": {"wavelength_nm": 610, "reflectance_percent": 62}, "interband_ε2": {"0.5 eV": 55, "0.75 eV": 38, "1 eV": 38, "1.25 eV": 40, "1.5 eV": 31, "2 eV": 24, "3 eV": 12, "5 eV": 4.6}, "plasmonic_quality_−ε1/ε2_at_633_nm": 0.28, "colour_CIELAB": {"L*": 85, "a*": -4, "b*": 1, "C*": 4}, "sunlight_absorbed_by_an_opaque_piece_percent": 31, "daylight_through_a_10_nm_film_percent": 16, "width_of_hyperbolic_range_eV": 0.0, "absorption_of_a_small_sphere_in_water_um2_per_um3": {"400 to 700 nm": 14, "700 to 1350 nm": 3.7}, "mean_interband_ε2_from_800_to_2500_nm": 39}, "ground_state": {"method": "r²SCAN", "program": "dft", "energy_above_hull_meV_per_atom": 0, "magnetic_order": "none"}, "notes_on_the_results": {"notes": ["The free electrons' plasma energy is 6.10 eV (6.1 across c and 6.0 along c). The mean ε₁ first rises through zero at 6.79 eV, but with an ε₂ of 4.3 that is too damped to count as a plasmon. With such a loss a zero counts only if its width is under a fifth of its energy, and this one's width is more than that energy. The mean ε has no plasmon up to 24 eV.", "Up to 8 eV, the mean ε₂ of the transitions between bands has a local peak of 5.9 at 5.9 eV. It is already over 1 at 0.3 eV, the lowest energy that is looked at, so no onset is given.", "Between 0.5 and 5 eV, a small sphere of it in water absorbs with its most prominent peak at 4.80 eV, where its cross-section for each volume is 98 μm² per μm³ and ε is −2.2 + 4.8i. The sphere's plasmon needs ε₁ near −3.5 and a small ε₂.", "From 6.67 eV to 6.92 eV, ε₁ is negative for one polarisation and positive for another. But to count as hyperbolic it has to be larger in size than ε₂ in both, and no such range is 0.05 eV wide. Within that stretch it comes nearest at 6.85 eV, where ε is 0.07 + 4.3i across c and −0.07 + 4.4i along c."]}, "run_times": {"this_property": ["r²SCAN single point with independent-particle optics (8 atoms, 486 k-points, 134 bands, k·p interpolation between the k-points): 53 s on 4 vCPUs (AMD EPYC)."]}}